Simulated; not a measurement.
{"formula": "Mg3Sb2", "space_group": "P-3m1", "property": "relaxed structure and ground state", "method": {"name": "rVV10", "program": "VASP 6.6.1", "in_general": "The crystal is relaxed with density functional theory in VASP, a plane-wave PAW code, using rVV10, a nonlocal van der Waals functional, with spin. DFT starts from a learned potential's guess (PET-MAD or PET-OMat) where that lies near the starting structure, and from the starting structure too where the guess goes far. A few collinear magnetic orders are tried wherever a moment survives, and the relaxation keeps the starting symmetry unless such an order lowers it. All this is at 0 K, for perfectly ordered crystals, without zero-point energy, spin–orbit coupling or a Hubbard U. VASP gives the energies, forces and stresses, and our own optimiser moves the atoms and the cell, with the stress corrected for the finite cutoff."}, "values": {"volume_Å3_per_atom": 26.98, "density_g_per_cm3": 3.89, "formation_energy_eV_per_atom": -0.343, "band_gap_eV": 0.0, "magnetic_order": "none"}, "structure": {"cell": {"a": 4.614, "c": 7.319}, "sites": [["Mg", "1a", 0, 0, 0], ["Mg", "2d", "1/3", "2/3", 0.3687], ["Sb", "2d", "1/3", "2/3", 0.7729]], "relaxed_in": "rVV10", "starting_structure": "a measured one from the Crystallography Open Database", "before_relaxation": {"space_group": "P-3m1", "cell": {"a": 4.573, "c": 7.229}, "sites": [["Mg", "1a", 0, 0, 0], ["Mg", "2d", "1/3", "2/3", 0.37], ["Sb", "2d", "1/3", "2/3", 0.765]]}}, "measured": ["Measured at an unlisted temperature: a = 4.573 Å and c = 7.229 Å (Zeitschrift für Physikalische Chemie, Abteilung B: Chemie der Elementarprozesse, Aufbau der Materie 21, 138, 1933; COD 1539534). Cells that old were often given in kX units, and so may be 0.2% too short. The relaxed volume is 3.1% larger. In the measured cell, the relaxed fractional coordinates put every atom within 0.06 Å of its measured place."], "notes_on_the_results": {"notes": ["Relaxed Mg₃Sb₂: space group P-3m1, 5 atoms in the primitive cell, 26.98 Å³ per atom, 3.89 g/cm³", "Neighbours: Mg1 has 6 Sb at 3.14 Å [octahedron, angles 85 to 95°]. Mg2 has 4 Sb (3 at 2.86 and 1 at 2.96 Å) and 3 Mg at 3.28 Å. Sb has 7 Mg (3 at 2.86, 1 at 2.96 and 3 at 3.14 Å).", "Formation energy: −0.343 eV per atom, from hcp Mg (space group P6_3/mmc) and rhombohedral Sb (space group R-3m).", "Magnetism: no moments survive from a start with parallel spins.", "Band gap (rVV10): none, or under 0.05 eV, as the valence and conduction bands touch or nearly do. They are at most 0.04 eV apart, and the search goes no further. The density of states at the Fermi level, averaged over about 0.1 eV, is under 0.02 per eV per atom."]}, "run_times": {"this_calculation": ["VASP, rVV10 single point, 2 runs (5 atoms): 28 s (36 k-points, spin-polarised, light settings) and 36 s (196 k-points) on 16 vCPUs.", "The learned potential PET-OMat, finite-difference Hessian to precondition DFT's relaxation (5 atoms): 11 s on 4 vCPUs (Intel Xeon).", "VASP, rVV10 relaxation (5 atoms, 100 k-points, 3 steps): 69 s on 16 vCPUs (Intel Xeon).", "VASP, rVV10 single point with band energies (5 atoms, 196 k-points, bands at 552 k-points): 3.2 min on 16 vCPUs (Intel Xeon).", "Together these used 87 vCPU-minutes."]}}